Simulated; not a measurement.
{"formula": "LiUO3", "space_group": "R3c", "property": "lattice thermal conductivity", "of": {"temperature_K": 300}, "method": {"name": "the phonons' Boltzmann equation with three-phonon, four-phonon and isotope scattering but none by spins, and wave-like tunnelling between branches, on forces from r²SCAN+U", "program": "The DFT code, phono3py 4.13 and FourPhonon 1.3, with our own scripts for the force constants", "known_error": "In our tests near 300 K, some in PBEsol, crystals that were too anharmonic for this method or had imaginary modes came out at 0.3 to 4 times the measured value."}, "notes": ["The crystal is taken as perfectly ordered, and any mixing of its elements on one kind of site, as in a solid solution, would usually lower the conductivity, and greatly if their masses differ widely.", "The forces are those of the antiferromagnetic state that was calculated, at 0 K. Heat that the spins carry is left out, and so is their scattering of phonons. That scattering would lower the lattice's part, above all where the spins are disordered. In our test at 300 K, MnF₂, MnO and MnTe, and NiO and Fe₂O₃ with a U, came out at 0.7 to 1.4 times their measured conductivities, but Cr₂O₃ at 3.4 times.", "Wavevectors q are in the reciprocal axes of the conventional cell.", "The vibrations are calculated without spin–orbit coupling, which can shift them with such heavy atoms.", "The remaining notes are on the crystal's structure and ground state.", "The ground state's moments on uranium are the spins alone, without the orbital moments that spin–orbit coupling brings. The real moments on uranium, and their order, may be quite different, or they may vanish.", "In our tests on UO₂, CeO₂ and CeF₃, the gap in r²SCAN+U was about 1 to 3 eV too narrow (against the measured gaps in Chen and Kaltsoyannis, J. Phys. Chem. C 126, 11426, 2022; Lukens et al., Chemical Science, 2023; and Itoh et al., Journal of Luminescence, 2009).", "With spin–orbit coupling a gap in r²SCAN+U is usually too narrow, so it needn't be nearer the real one than the gap without.", "r²SCAN+U can choose the wrong magnetic order, or give one to a crystal that really has none."], "caution": "Some of these results are doubtful; see the notes after them.", "values": {"conductivity_W_per_m_K": null}, "structure": {"cell": {"a": 5.431, "c": 15.048}, "sites": [["Li", "6a", 0, 0, 0], ["U", "6a", 0, 0, 0.2333], ["O", "18b", 0.0241, 0.3414, 0.3136]], "relaxed_in": "r²SCAN+U (U = 1 eV on uranium)", "starting_structure": "a calculated one from the Materials Project"}, "ground_state": {"method": "r²SCAN+U", "program": "dft", "energy_above_hull_meV_per_atom": 0, "magnetic_order": "antiferromagnetic"}, "notes_on_the_results": {"notes": ["The conductivity isn't settled, since at 300 K the calculated widths of its phonons are on average 22.3% of their frequencies, counting none as over 100%, and we trust this perturbation theory only up to 8%. Without four-phonon scattering, whose calculated rates are unsure once they are so high, the mean width would be 14.3%. The fitted force constants give no imaginary phonon.", "The solution itself came to 1.68 W/(m K), as a mean over directions. That and the figures below may be far off, and count as no values. In our tests, crystals that were too anharmonic mostly came out at 0.4 to 0.9 times their measured conductivities, but CuI at 4 times. The force constants were fitted to the forces in 142 randomly displaced supercells, with Born charges found by perturbation theory with PBEsol+U, on the crystal as relaxed in that, with a U of 4 eV on uranium.", "By direction, the solution came to 1.38 W/(m K) in the plane of a and b, and 2.29 along c.", "The heat capacity is 2.62 MJ/(m³ K). In displacements as large as classical thermal motion's, the cubic forces are 15% of the harmonic ones. The strongest bonds set that figure, which says little of a loosely held atom. Over all the modes, most of which carry little heat, the phonons' widths are on average 22.3% of their frequencies, and would be 14.3% without four-phonon scattering. Four-phonon collisions make 25% of the scattering of those that carry the heat.", "Half of the heat is carried by phonons below 53 cm⁻¹, and nine tenths below 365, in a spectrum that reaches 748. Half is carried by free paths of over 9.6 nm, in modes that hold 0.56% of the heat capacity. Half is carried by phonons that are faster than 2.7 km/s, and half by those that live longer than 3.5 ps. These medians follow whichever modes still carry the heat, so more scattering can raise them.", "By frequency, in steps of 50 cm⁻¹ from zero, the shares of the heat are 49, 14, 3, 4, 5, 6, 8 and 9%, with 4% above 400. By branch, counted from the lowest at each wavevector, the first 6 carry 28, 30, 4, 1, 1 and 1%, and the other 24 together 35%.", "These are the 8 modes with the largest shares of the heat on this mesh of 1,089 wavevectors, each with its number of equivalent wavevectors, its frequency, speed and lifetime, and their joint share: branch 1 at q = (1/11, 0, 0), ×6, 18 cm⁻¹, 2.9 km/s, 30 ps, 7.1%; branch 2 at q = (1/11, 0, 0), ×6, 19 cm⁻¹, 3.2 km/s, 22 ps, 6.1%; branch 2 at q = (1/11, 0, 1/3), ×6, 33 cm⁻¹, 3.3 km/s, 15 ps, 4.2%; branch 1 at q = (0, 0, 1/3), ×2, 23 cm⁻¹, 3.1 km/s, 36 ps, 4.2%; branch 2 at q = (0, 0, 1/3), ×2, 23 cm⁻¹, 3.1 km/s, 36 ps, 4.2%; branch 2 at q = (0, 1/11, 1/3), ×6, 25 cm⁻¹, 2.6 km/s, 21 ps, 3.8%; branch 1 at q = (0, 1/11, 1/3), ×6, 25 cm⁻¹, 2.7 km/s, 16 ps, 3.2%; branch 1 at q = (1/11, 0, 1/3), ×6, 25 cm⁻¹, 2.5 km/s, 12 ps, 2.0%. The modes nearest Γ also stand for the longer waves that the mesh misses, so their shares, and those of the lowest frequencies, depend on the mesh. The four-phonon rates are sampled at random, so the lifetime and share of a mode that is scattered mostly that way can be far off.", "It would be 39% higher without four-phonon scattering, the same with one isotope of each element, and the same by relaxation times, which treat every collision as resisting the flow. Tunnelling between modes gives 36% of it, or 0.60 W/(m K), which is left out of the shares of the heat above. Our own correction for the longest sound waves, which phono3py's mesh samples poorly, gives 9% of the conductivity. In grains of 100 nm, whose walls scatter every phonon, it is 1.46 W/(m K), or 87% as much. That includes 0.60 W/(m K) of tunnelling, which was calculated again with the walls' scattering added to the modes' widths. Of the heat in those grains, tunnelling aside, half is carried below 86 cm⁻¹ and nine tenths below 377, and the lowest three branches carry 52%. With tunnelling, the conductivity within such a grain is 1.24 W/(m K) along a, 1.24 along b and 1.90 along c. Tunnelling isn't calculated again for the mean values without four-phonon scattering and with one isotope of each element, but is held at 0.60 W/(m K).", "By the fitted force constants, the lowest optical mode at Γ is 67 cm⁻¹, moving the atoms mostly along c, with 76% of its kinetic energy on Li and 15% on O; and the lowest mode of the waves that double the cell, at q = (0, 1/2, 1), is 35 cm⁻¹, with 49% of its kinetic energy on U, 40% on Li and 11% on O. Under 40 cm⁻¹ the fit can be off by tens of cm⁻¹, and can hide a weak instability. A mode can be low because its atoms are heavy, so these shares needn't show which atom is held most loosely.", "At 300 K its phonons are strongly damped. Heat then also shifts their frequencies, which is left out, and can change the value by a third or more.", "A separate calculation of its harmonic spectrum, by frozen waves, found no imaginary mode at its own wavevectors."]}, "run_times": {"this_property": ["Drawing of randomly displaced supercells: 2 s on 4 vCPUs (AMD EPYC).", "r²SCAN+U single point, 104 runs (spin-polarised): from 29 s (40 atoms, 2×2×2 k-mesh) to 87 s (50 atoms, 12 k-points) on 16 vCPUs, summing to 91 min.", "r²SCAN+U single point, 42 runs (spin-polarised): from 61 s (30 atoms, 6 k-points) to 2.4 min (40 atoms, 6 k-points) on 4 vCPUs (AMD EPYC), summing to 66 min.", "PBEsol+U single point, 5 runs (10 atoms, spin-polarised): from 8 s (50 k-points, light settings) to 45 s (7×7×7 k-mesh) on 4 vCPUs (AMD EPYC), summing to 99 s.", "PBEsol+U search for the lowest filling of the orbitals, 2 runs (10 atoms, 25 k-points, spin-polarised, light settings): 5 to 6 s each on 4 vCPUs (AMD EPYC).", "PBEsol+U relaxation (10 atoms, 108 k-points, spin-polarised, 5 steps): 52 s on 4 vCPUs (AMD EPYC).", "PBEsol+U single point with band energies, 2 runs (10 atoms, 7×7×7 k-mesh, spin-polarised): 20 s (bands at 66 k-points) and 22 s (bands at 89 k-points) on 16 vCPUs (AMD EPYC).", "PBEsol+U single point with band energies (10 atoms, 7×7×7 k-mesh, bands at 19 k-points, spin-polarised): 40 s on 4 vCPUs (AMD EPYC).", "PBEsol+U DFPT permittivity and Born charges with their ground state (10 atoms, 108 k-points, spin-polarised): 81 s on 16 vCPUs (AMD EPYC).", "phono3py and FourPhonon, phonon Boltzmann transport with three-phonon scattering and randomly sampled four-phonon processes, after a fit of force constants to given forces (10 atoms, 1,089 three-phonon q-points): 4.9 min on 16 vCPUs (Intel Xeon).", "Together these used 31 vCPU-hours."]}}